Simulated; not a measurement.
{"material": "amorphous SiO₂/largely crystalline HfO₂ with an oxide layer of 75% Nb and 25% La", "family": "dipole layers between amorphous silica and largely crystalline hafnia", "design": {"dopant": "Nb", "codopant": "La", "share": 25}, "added_cations_1e14_per_cm2": {"La": 1.81, "Nb": 5.44}, "method": "Learned potentials made this structure. NEP89 quenched the two films, and PET-MAD relaxed them, and then, with every mass set to 25 u, melted the middle of the stack at 5000 K, held it at 3200 K for 4.5 ps, cooled it to 1400 K in 9 ps and then to 100 K, and relaxed it. r²SCAN at 500 eV (PAW, Γ point, dipole correction) then relaxed it for up to 12 steps, towards 0.12 eV/Å. Atoms tagged 0 stayed where the potentials put them, and those tagged 2 moved as one body. The undoped stacks' and crystalline oxides' values were calculated beforehand in the DFT code, with the same PAW files. A threshold shift is the vacuum step of a blank, which is the same stack with a layer of HfO₂, less this stack's.", "check_against_measurements": "This method missed its check: for six elements, differences between mean shifts were 0.32 V off, where 0.25 was allowed and predicting no change gives 0.44. That supports a large change's direction, and not its size. The other quantities are unchecked. No measured shift was compared for Nb.", "limits": "There is no silicon channel, gate metal or fixed charge, and the layer was put at the interface by hand. The potentials have no explicit long-range electrostatics. PET-MAD's energies favour large dipoles more than r²SCAN's do, so it probably exaggerates differences between layers. The slab's free faces can set its gap. The melt's height is fixed by an assumed volume for each oxide, which the added thickness mostly repeats.", "note": "This is one small glass. Its step scatters from glass to glass by 0.6 to 1.2 V, depending on the layer, so only the mean of many is a prediction. A state's shares are as the DFT code divides it among the atoms, and another division would give other shares.", "zero_of_the_shifts": "The blank only adds HfO₂ to HfO₂, which should shift nothing, yet its vacuum step lies 0.26 ± 0.05 V from that of the stack with no layer, for an unknown cause. So the zero of these shifts is unsure by about that much, and those from the blank were mostly more negative than the measured ones. This layer's mean shift is negative from the blank and positive from the stack with no layer, so the calculation doesn't show which way it moves a threshold.", "threshold_shift_of_all_cells_V": {"mean": -0.256, "standard_error": 0.071, "cells": 127, "mean_from_the_stack_with_no_layer": 0.009}, "r2SCAN": {"vacuum_step_hafnia_less_silica_eV": -0.929, "slab_gap_eV": 2.988, "highest_filled_state_shares": {"O": 0.96, "Si": 0.0, "Hf": 0.04, "Nb": 0.0, "La": 0.0}, "lowest_empty_state_shares": {"O": 0.33, "Si": 0.01, "Hf": 0.02, "Nb": 0.64, "La": 0.0}, "threshold_shift_V": -0.36, "largest_force_left_eV_per_angstrom": 0.1, "dopants": {"La": {"effective_coordination_number": 4.62, "oxygen_bond_angstrom": 2.362, "share_of_its_oxygens_on_Si": 0.5, "share_of_its_oxygens_on_Hf": 0.38}, "Nb": {"effective_coordination_number": 4.45, "oxygen_bond_angstrom": 1.909, "share_of_its_oxygens_on_Si": 0.23, "share_of_its_oxygens_on_Hf": 0.59}}, "Si_O_Si_bridges": 43, "oxygens_on_one_Si": 10, "O_O_bonds": 0}, "structure_from_the_learned_potentials": {"cell_angstrom": [10.5, 10.5, 29.0], "elements": "O O O Si O Si Si Si Si O O O Si O O Si O O Si O Si O O Si O Si O Si O Si O O O O O Si O O Si O Si O O O O O O Si O O O O O O O Si O Si Si Si Si O Si O O O O O Si O O O O Hf O Hf Hf O O O O O O O O O Hf Hf O O O Hf O Hf O O O O Hf O Hf O O O Hf O Hf Hf O O O O Hf Hf Hf O Hf Hf O Hf O O O Hf Hf Hf O O O Hf O Hf O O O O O O O O Hf O O O Nb La Nb Nb Nb La O O O O O O O O O O Nb O O O O Nb O O O O", "tags": "10100111100101111100001100001000111111010101001000010001111010110101010022122122122221112121112222212211211121221221111211112212122111212111122211111111111111111111111111", "positions_angstrom": [[3.28, 2.686, 11.626], [8.64, 5.703, 7.283], [2.16, 9.796, 8.837], [5.654, 4.928, 6.473], [6.681, 10.021, 8.582], [5.468, 2.07, 8.995], [8.294, 3.976, 13.446], [3.807, 3.937, 10.672], [1.47, 4.707, 9.005], [6.353, 4.644, 7.92], [8.553, 8.902, 7.165], [0.349, 3.854, 9.839], [1.719, 0.686, 8.264], [9.214, 1.928, 10.51], [7.014, 6.697, 11.404], [9.547, 8.651, 11.171], [4.426, 3.243, 9.332], [2.428, 7.901, 10.436], [2.967, 1.622, 5.695], [2.766, 3.223, 5.384], [8.082, 9.222, 8.662], [2.188, 3.916, 7.753], [7.587, 7.683, 9.116], [0.281, 2.353, 10.504], [8.873, 7.211, 5.136], [7.969, 4.474, 8.13], [9.904, 9.843, 5.124], [2.728, 4.519, 6.337], [9.791, 7.356, 14.481], [0.227, 0.651, 5.665], [0.451, 7.987, 6.505], [4.494, 1.259, 5.201], [4.571, 0.955, 13.557], [9.138, 9.593, 9.861], [8.23, 5.019, 9.631], [2.965, 8.439, 9.014], [1.265, 1.535, 9.537], [6.073, 9.272, 11.127], [8.563, 2.838, 5.742], [0.457, 9.004, 11.805], [8.208, 5.837, 5.712], [6.896, 2.559, 9.64], [2.876, 1.287, 7.289], [7.984, 3.805, 11.865], [8.455, 3.114, 7.356], [5.592, 3.574, 5.608], [9.829, 4.258, 13.852], [9.53, 8.482, 5.951], [0.432, 0.506, 7.28], [6.58, 5.996, 5.665], [1.726, 0.815, 5.002], [2.634, 4.927, 10.114], [4.114, 5.325, 6.599], [0.811, 6.047, 8.292], [7.326, 1.817, 5.326], [6.791, 8.18, 12.082], [4.543, 8.688, 9.106], [2.083, 8.772, 11.78], [5.523, 9.795, 9.701], [1.43, 6.865, 7.039], [7.761, 2.444, 10.994], [1.761, 5.754, 5.888], [8.081, 6.544, 10.153], [1.942, 2.695, 14.175], [8.563, 4.352, 5.056], [2.762, 8.012, 13.002], [5.712, 1.647, 7.44], [4.774, 4.756, 11.625], [5.797, 2.002, 5.869], [8.341, 8.772, 12.344], [2.737, 7.598, 7.67], [9.898, 2.016, 5.361], [8.215, 3.138, 22.184], [9.689, 10.137, 23.569], [6.63, 8.328, 20.43], [9.691, 3.137, 23.569], [1.852, 8.387, 22.465], [7.756, 8.218, 16.027], [0.485, 4.885, 23.936], [2.965, 6.637, 22.181], [9.977, 9.502, 16.282], [5.686, 6.639, 21.987], [8.544, 1.388, 23.997], [3.292, 4.887, 23.995], [8.213, 6.64, 22.185], [9.506, 1.404, 19.628], [6.006, 3.164, 19.831], [2.838, 8.713, 18.635], [0.484, 8.388, 23.939], [1.118, 5.076, 15.836], [5.685, 10.137, 21.988], [6.047, 10.142, 19.825], [1.759, 4.767, 20.354], [0.198, 10.385, 19.92], [0.438, 3.136, 21.981], [5.733, 1.387, 23.944], [2.967, 3.137, 22.18], [8.544, 8.389, 23.997], [4.439, 3.136, 23.571], [2.74, 1.418, 16.643], [7.102, 1.388, 22.473], [3.291, 1.388, 23.994], [9.727, 8.405, 19.344], [1.503, 1.516, 20.385], [7.104, 4.888, 22.471], [6.788, 3.192, 17.952], [3.668, 6.068, 17.114], [10.476, 3.125, 19.915], [0.436, 10.136, 21.982], [6.962, 4.897, 20.394], [0.436, 6.638, 21.982], [8.545, 4.89, 23.996], [5.859, 6.493, 19.817], [7.1, 8.389, 22.474], [1.854, 4.886, 22.465], [4.562, 4.846, 19.473], [2.971, 3.529, 19.245], [1.403, 0.016, 16.301], [8.647, 4.596, 16.314], [4.436, 10.137, 23.572], [1.69, 8.379, 20.322], [2.051, 0.088, 14.305], [3.298, 4.099, 17.28], [0.448, 6.588, 19.61], [1.853, 1.388, 22.465], [9.689, 6.638, 23.568], [8.259, 2.401, 14.02], [5.733, 4.887, 23.941], [9.792, 4.993, 19.645], [4.436, 6.636, 23.571], [5.688, 3.136, 21.987], [10.344, 2.027, 13.973], [1.312, 10.129, 18.324], [7.314, 6.794, 18.413], [3.291, 8.387, 23.993], [4.243, 9.901, 19.248], [0.484, 1.388, 23.936], [4.328, 2.188, 19.558], [0.194, 1.802, 15.917], [9.72, 0.118, 13.905], [1.802, 3.078, 16.289], [2.964, 10.138, 22.181], [8.213, 10.138, 22.184], [5.732, 8.387, 23.946], [8.979, 9.092, 14.79], [3.981, 9.011, 14.595], [8.325, 8.198, 17.88], [6.836, 3.976, 16.302], [2.744, 1.378, 12.887], [5.058, 5.734, 13.58], [6.029, 2.551, 15.255], [1.126, 3.155, 18.266], [5.594, 5.285, 16.413], [5.916, 7.928, 13.39], [4.544, 7.345, 18.415], [7.111, 10.28, 14.524], [2.006, 6.713, 18.256], [2.672, 10.328, 11.746], [6.955, 1.436, 11.996], [2.763, 8.988, 16.581], [9.98, 5.84, 15.717], [4.895, 0.773, 9.808], [7.145, 4.819, 14.171], [9.512, 7.086, 10.723], [6.864, 1.404, 20.37], [6.46, 1.306, 13.855], [3.753, 6.726, 15.285], [9.923, 6.789, 17.298], [0.727, 1.998, 12.05], [7.363, 9.73, 18.319]]}, "structure_after_r2SCAN": {"cell_angstrom": [10.5, 10.5, 29.0], "elements": "O O O Si O Si Si Si Si O O O Si O O Si O O Si O Si O O Si O Si O Si O Si O O O O O Si O O Si O Si O O O O O O Si O O O O O O O Si O Si Si Si Si O Si O O O O O Si O O O O Hf O Hf Hf O O O O O O O O O Hf Hf O O O Hf O Hf O O O O Hf O Hf O O O Hf O Hf Hf O O O O Hf Hf Hf O Hf Hf O Hf O O O Hf Hf Hf O O O Hf O Hf O O O O O O O O Hf O O O Nb La Nb Nb Nb La O O O O O O O O O O Nb O O O O Nb O O O O", "tags": "10100111100101111100001100001000111111010101001000010001111010110101010022122122122221112121112222212211211121221221111211112212122111212111122211111111111111111111111111", "positions_angstrom": [[3.348, 2.753, 11.522], [8.64, 5.703, 7.283], [2.164, 9.799, 8.836], [5.654, 4.928, 6.473], [6.681, 10.021, 8.582], [5.479, 2.084, 8.988], [8.394, 4.12, 13.325], [3.875, 4.025, 10.621], [1.496, 4.73, 9.003], [6.353, 4.644, 7.92], [8.553, 8.902, 7.165], [0.39, 3.886, 9.857], [1.719, 0.686, 8.264], [9.245, 1.986, 10.552], [7.065, 6.763, 11.422], [9.589, 8.698, 11.151], [4.48, 3.304, 9.284], [2.445, 7.92, 10.441], [2.967, 1.622, 5.695], [2.766, 3.223, 5.384], [8.082, 9.222, 8.662], [2.188, 3.916, 7.753], [7.602, 7.687, 9.113], [0.314, 2.386, 10.495], [8.873, 7.211, 5.136], [7.969, 4.474, 8.13], [9.904, 9.843, 5.124], [2.728, 4.519, 6.337], [10.011, 7.679, 14.478], [0.227, 0.651, 5.665], [0.451, 7.987, 6.505], [4.494, 1.259, 5.201], [4.635, 1.111, 13.527], [9.159, 9.613, 9.833], [8.248, 5.044, 9.622], [2.972, 8.442, 9.014], [1.263, 1.554, 9.513], [6.099, 9.31, 11.112], [8.563, 2.838, 5.742], [0.496, 9.089, 11.768], [8.208, 5.837, 5.712], [6.922, 2.534, 9.626], [2.876, 1.287, 7.289], [7.879, 3.863, 11.813], [8.455, 3.114, 7.356], [5.592, 3.574, 5.608], [9.979, 4.284, 13.507], [9.53, 8.482, 5.951], [0.432, 0.506, 7.28], [6.58, 5.996, 5.665], [1.726, 0.815, 5.002], [2.686, 4.994, 10.066], [4.114, 5.325, 6.599], [0.811, 6.047, 8.292], [7.326, 1.817, 5.326], [6.855, 8.258, 12.076], [4.549, 8.703, 9.102], [2.118, 8.821, 11.772], [5.52, 9.819, 9.694], [1.43, 6.865, 7.039], [7.769, 2.465, 10.992], [1.761, 5.754, 5.888], [8.112, 6.566, 10.158], [2.081, 2.883, 14.057], [8.563, 4.352, 5.056], [2.749, 8.046, 13.01], [5.712, 1.647, 7.44], [4.83, 4.843, 11.589], [5.797, 2.002, 5.869], [8.394, 8.862, 12.33], [2.737, 7.598, 7.67], [9.898, 2.016, 5.361], [8.474, 3.614, 22.051], [9.948, 10.613, 23.435], [6.854, 8.835, 20.298], [9.949, 3.613, 23.436], [2.11, 8.863, 22.332], [7.926, 8.429, 16.004], [0.744, 5.361, 23.803], [3.223, 7.113, 22.048], [10.009, 9.817, 16.337], [5.944, 7.115, 21.854], [8.802, 1.865, 23.864], [3.551, 5.363, 23.862], [8.472, 7.116, 22.052], [9.776, 1.82, 19.552], [6.255, 3.616, 19.674], [3.095, 9.083, 18.506], [0.743, 8.864, 23.806], [1.226, 5.359, 15.675], [5.943, 10.614, 21.854], [6.23, 10.647, 19.707], [2.01, 5.174, 20.2], [0.45, 10.801, 19.808], [0.697, 3.613, 21.848], [5.992, 1.863, 23.811], [3.226, 3.614, 22.047], [8.803, 8.866, 23.864], [4.697, 3.612, 23.438], [2.872, 1.71, 16.517], [7.361, 1.865, 22.339], [3.55, 1.864, 23.861], [9.954, 8.937, 19.288], [1.824, 2.059, 20.222], [7.362, 5.364, 22.338], [7.081, 3.442, 17.814], [3.992, 6.299, 17.186], [10.702, 3.569, 19.807], [0.694, 10.612, 21.849], [7.18, 5.346, 20.261], [0.695, 7.114, 21.849], [8.804, 5.366, 23.863], [6.145, 6.976, 19.694], [7.359, 8.865, 22.341], [2.113, 5.362, 22.332], [4.792, 5.246, 19.212], [3.155, 3.797, 19.153], [1.51, 0.325, 16.23], [8.882, 4.958, 16.195], [4.694, 10.613, 23.439], [1.944, 8.806, 20.192], [2.07, 0.28, 14.229], [3.481, 4.352, 17.166], [0.707, 6.989, 19.476], [2.111, 1.864, 22.332], [9.948, 7.114, 23.435], [8.303, 2.61, 14.056], [5.992, 5.363, 23.808], [10.017, 5.433, 19.592], [4.695, 7.112, 23.438], [5.947, 3.613, 21.854], [10.458, 2.276, 13.904], [1.557, 10.522, 18.231], [7.646, 7.271, 18.386], [3.55, 8.863, 23.86], [4.452, 10.328, 19.1], [0.743, 1.864, 23.803], [4.621, 2.56, 19.455], [0.33, 2.108, 15.847], [9.757, 0.357, 13.889], [1.964, 3.382, 16.168], [3.222, 10.614, 22.048], [8.472, 10.614, 22.051], [5.991, 8.863, 23.813], [9.062, 9.347, 14.762], [4.028, 9.144, 14.495], [8.578, 8.746, 17.834], [7.079, 4.231, 16.166], [2.82, 1.484, 12.818], [5.164, 5.816, 13.563], [6.034, 2.931, 15.109], [1.293, 3.549, 18.122], [5.917, 5.561, 16.415], [5.997, 8.035, 13.398], [4.82, 7.77, 18.331], [7.163, 10.508, 14.6], [2.316, 7.054, 18.179], [2.774, 10.348, 11.751], [7.015, 1.461, 12.03], [2.898, 9.309, 16.478], [10.182, 6.269, 15.807], [4.89, 0.798, 9.802], [7.368, 5.092, 14.076], [9.542, 7.127, 10.721], [7.132, 1.876, 20.248], [6.508, 1.512, 13.88], [3.983, 6.894, 15.316], [10.269, 7.177, 17.403], [0.824, 2.021, 12.007], [7.536, 10.226, 18.166]]}, "run_times": ["melt and quench of 2 cells with the learned potential PET-MAD, 64 runs (170 atoms): 2,543 to 5,488 s each on 4 vCPUs (AMD EPYC, Intel Xeon).", "r²SCAN relaxation, 128 runs (170 atoms): 110 to 845 s each on 16 vCPUs (AMD EPYC, Intel Xeon).", "HSE06 single point, 4 runs (170 atoms): 463 to 545 s each on 16 vCPUs (AMD EPYC)."]}